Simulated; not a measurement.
{"formula": "HfTiRhIr", "space_group": "F-43m", "property": "Mössbauer parameters", "of": {"nucleus": "193Ir"}, "method": {"name": "r²SCAN", "program": "dft", "known_error": "In our tests its isomer shifts missed 7 measured ones by 0.12 mm/s on average, of a range of 2.5, but none was in an alloy."}, "notes": ["The parameters are for atoms at rest. They are calculated with harder PAW data than usual. Velocities are for the γ ray of 73 keV.", "The isomer shift is against Ir metal, from the density at the nucleus by a straight line that is fitted to the measured shifts of 7 sites. So few sites make the known error itself unsure, and five of them are complex ions, which we calculated in salts of our own choice.", "The values leave out spin–orbit coupling."], "values": {"sites": {"Ir": {"isomer_shift_mm_per_s": 1.91, "quadrupole_splitting_mm_per_s": 0}}}, "structure": {"cell": {"a": 6.366}, "sites": [["Hf", "4a", 0, 0, 0], ["Ti", "4b", 0.5, 0.5, 0.5], ["Rh", "4c", 0.25, 0.25, 0.25], ["Ir", "4d", 0.75, 0.75, 0.75]], "relaxed_in": "r²SCAN", "starting_structure": "a calculated one from the Alexandria database"}, "ground_state": {"method": "r²SCAN", "program": "dft", "energy_above_hull_meV_per_atom": 94, "magnetic_order": "none"}, "notes_on_the_results": {"notes": ["By Löwdin's projections, Ir's d orbitals hold 7.99 electrons. These counts move charge from anions to cations, so they compare only between sites with like neighbours, and to about 0.03 electron."]}, "run_times": {"this_property": ["r²SCAN single point with electric field gradients, 2 runs (4 atoms, 800 eV cutoff): 51 s (18×18×18 k-mesh) and 1.9 min (25×25×25 k-mesh) on 4 vCPUs (AMD EPYC).", "r²SCAN single point (4 atoms, 3,456 k-points): 18 s on 4 vCPUs (AMD EPYC).", "Together these used 12 vCPU-minutes."]}}